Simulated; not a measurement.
{"formula": "Ag2In2Se3S", "space_group": "C2", "property": "infrared spectrum", "method": {"name": "r²SCAN+rVV10, from the harmonic vibrations at Γ and the Born charges, with the response to a field in r²SCAN", "program": "dft", "known_error": "In our tests of r²SCAN on 200 measured infrared and Raman lines of 41 crystals, half of the frequencies were within 1.6% and nine in ten within 7%, soft ones worst, but no intensity was compared with a measurement."}, "notes": ["By symmetry, the optical modes are 10A + 11B, seen in both Raman and infrared spectra.", "The lines are at their harmonic, transverse frequencies. Stability away from Γ wasn't calculated. Only some are described one by one, mostly the strongest. Intensities are areas, averaged over directions and for a mole of the formula as it's written. A relative one has the largest as 100. Brackets give the direction of the field that is absorbed. Only the main shares of the kinetic energy are given. A line with no motion named may still stretch bonds.", "The remaining notes are on the crystal's structure and ground state.", "r²SCAN+rVV10 puts Cu's and Ag's filled d levels too high, so such a compound's gap is typically 0.6 to 1.1 eV too narrow, and can close."], "caution": "Some of these results are doubtful; see the notes after them.", "values": {"infrared_active_lines": 21, "strongest_line_cm-1": 311, "its_intensity_km_per_mol": 349, "total_intensity_km_per_mol": 1446, "highest_polar_longitudinal_frequency_cm-1": 330, "lines": [{"frequency_cm-1": 27, "symmetry": "A (∥ b)", "relative_intensity": 0, "raman_active": true, "kinetic_energy": "Ag 76%"}, {"frequency_cm-1": 144, "symmetry": "B (⊥ b)", "relative_intensity": 39, "raman_active": true, "kinetic_energy": "Se 69%, Ag 26%"}, {"frequency_cm-1": 156, "symmetry": "A (∥ b)", "relative_intensity": 12, "raman_active": true, "kinetic_energy": "Se 62%, Ag 32%"}, {"frequency_cm-1": 194, "symmetry": "B (⊥ b)", "relative_intensity": 15, "raman_active": true, "kinetic_energy": "Se 87%"}, {"frequency_cm-1": 197, "symmetry": "B (⊥ b)", "relative_intensity": 100, "raman_active": true, "kinetic_energy": "In 43%, Se 39%"}, {"frequency_cm-1": 206, "symmetry": "A (∥ b)", "relative_intensity": 41, "raman_active": true, "kinetic_energy": "Se 55%, In 45%"}, {"frequency_cm-1": 212, "symmetry": "B (⊥ b)", "relative_intensity": 26, "raman_active": true, "kinetic_energy": "Se 57%, In 35%"}, {"frequency_cm-1": 215, "symmetry": "A (∥ b)", "relative_intensity": 31, "raman_active": true, "kinetic_energy": "Se 65%, In 34%"}, {"frequency_cm-1": 293, "symmetry": "A (∥ b)", "relative_intensity": 33, "raman_active": true, "kinetic_energy": "S 87%", "motion": "stretches Ag–S and In–S"}, {"frequency_cm-1": 311, "symmetry": "B (⊥ b)", "relative_intensity": 100, "raman_active": true, "kinetic_energy": "S 89%", "motion": "stretches In–S"}], "all_absorbing_lines_cm-1": [27, 30, 46, 51, 63, 64, 97, 111, 131, 144, 156, 159, 177, 194, 197, 206, 212, 215, 225, 293, 311], "their_relative_intensities": [0, 1, 0, 1, 1, 0, 6, 3, 2, 39, 12, 1, 2, 15, 100, 41, 26, 31, 1, 33, 100]}, "structure": {"cell": {"a": 13.029, "b": 6.138, "c": 5.958, "beta": 117.5}, "sites": [["Ag", "4c", 0.111, 0, 0.8029], ["In", "4c", 0.1269, 0.5097, 0.3717], ["Se", "2a", 0, 0.7655, 0], ["Se", "4c", 0.2399, 0.239, 0.2353], ["S", "2b", 0, 0.2944, 0.5]], "relaxed_in": "r²SCAN+rVV10", "starting_structure": "a calculated one, made by putting other elements into a structure from the Materials Project or the Crystallography Open Database and relaxing it with the learned potential PET-OMat"}, "ground_state": {"method": "r²SCAN+rVV10", "program": "dft", "energy_above_hull_meV_per_atom": 2, "magnetic_order": "none"}, "notes_on_the_results": {"notes": ["The second strongest line, at 197 cm⁻¹, is 100% as strong as the strongest, so a small error could make them change places.", "The Born charges, as means over directions and each element's atoms, are 1.16 for Ag, 2.87 for In, −1.95 for Se and −2.22 for S."]}, "run_times": {"this_property": ["r²SCAN+rVV10 finite-difference Γ-point phonons with their ground state (8 atoms, 200 k-points): 13 min on 16 vCPUs (AMD EPYC).", "r²SCAN DFPT permittivity and Born charges with their ground state (8 atoms, 200 k-points, 1,728-point k-mesh for the field's response in a reduced basis): 14 min on 16 vCPUs (AMD EPYC).", "Together these used 7.1 vCPU-hours."]}}